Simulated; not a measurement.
{"series": "Core levels of the products of the adsorption of the hydrides of Ge, As, Se and Br on bare CoSi₂(111), ending in a Si–Co–Si trilayer", "what_changes": "the element", "about": "These values are gathered from the members' own records, and the series may have further members that aren't given here. A pair of members is compared in the methods that have both. The methods disagree on it if two put it in opposite orders, each by more than any stated margin, and it's otherwise too close to tell if one is within that margin. Signs are counted likewise. A percentage is null where the mean size is within the margin. Agreement between methods doesn't show that they're right.", "quantities": [{"quantity": "shift of the named atom's line from the free molecule's, in eV", "methods_and_checks": ["Plane-wave PAW DFT in VASP 6.6.1, as the difference of total energies with and without a core hole, corrected on a surface for the hole's periodic images. Each functional takes the same structure, which r²SCAN+rVV10 in our DFT code relaxed, mostly from a learned potential's proposal. Each element's binding energies are tied to one measured line, so the functionals' agreement on their size shows little, and it's their changes between members that test them. The runs have a frozen core, and on our test molecules r²SCAN's 2p shifts of Al, Si, P and S were on average 6 to 7% larger than all-electron PySCF's, by up to 0.6 eV, and some metals' were off by as large a share or more. A small shift whose initial- and final-state parts nearly cancel can be off by a larger one. A member with unlike atoms of an element gives the sort that its note names. Unless the quantity names an element, that atom can be of another element from one member to the next, as the one that binds comes first. Outside metals each face has its own zero, its vacuum level, so a change of binding energy between faces includes that of their potentials, and spectra wouldn't show it as it stands. Members can differ in their site and coverage, and their own records have the known errors."], "members": [{"member": "GeH4", "note": "3d5/2 of Ge in GeH2, bonded to 2 H, and to Co and Si of the surface; counted from free GeH4's Ge bonded to 4 H; its sort is unchecked against measurements", "r²SCAN": -1.96, "RPBE": -2.11, "PBEsol": -2.01}, {"member": "H2Se", "note": "3d5/2 of Se in HSe, bonded to H, and to Si and Co of the surface; counted from free H2Se's Se bonded to 2 H; its sort is unchecked against measurements", "r²SCAN": -2.25, "RPBE": -2.4, "PBEsol": -2.26}, {"member": "HBr", "note": "3d5/2 of Br, bonded to Si and Co of the surface; counted from free HBr's Br bonded to H; its sort is unchecked against measurements", "r²SCAN": -3.11, "RPBE": -3.26, "PBEsol": -3.11}], "agreement": {"margin": 0.1, "all methods": {"on_each_member's_sign": {"agree": 3, "disagree": 0}, "on_each_pair's_order": {"agree": 3, "disagree": 0}}, "RPBE against r²SCAN": {"on_each_member's_sign": {"agree": 3, "disagree": 0}, "on_each_pair's_order": {"agree": 3, "disagree": 0}, "mean_difference": -0.15, "mean_absolute_difference_as_percent_of_the_mean_size": 6.1, "mean_absolute_difference_in_changes_between_members_as_percent_of_their_mean_size": 0.0}, "PBEsol against r²SCAN": {"on_each_member's_sign": {"agree": 3, "disagree": 0}, "on_each_pair's_order": {"agree": 3, "disagree": 0}, "mean_difference": -0.02, "mean_absolute_difference_as_percent_of_the_mean_size": 0.8, "mean_absolute_difference_in_changes_between_members_as_percent_of_their_mean_size": 4.3}}}, {"quantity": "shift from the substrate's own line, of a surface atom that the species has changed, in eV", "methods_and_checks": ["Plane-wave PAW DFT in VASP 6.6.1, as the difference of total energies with and without a core hole, corrected on a surface for the hole's periodic images. Each functional takes the same structure, which r²SCAN+rVV10 in our DFT code relaxed, mostly from a learned potential's proposal. Each element's binding energies are tied to one measured line, so the functionals' agreement on their size shows little, and it's their changes between members that test them. The runs have a frozen core, and on our test molecules r²SCAN's 2p shifts of Al, Si, P and S were on average 6 to 7% larger than all-electron PySCF's, by up to 0.6 eV, and some metals' were off by as large a share or more. A small shift whose initial- and final-state parts nearly cancel can be off by a larger one. A member with unlike atoms of an element gives the sort that its note names. Unless the quantity names an element, that atom can be of another element from one member to the next, as the one that binds comes first. Outside metals each face has its own zero, its vacuum level, so a change of binding energy between faces includes that of their potentials, and spectra wouldn't show it as it stands. Members can differ in their site and coverage, and their own records have the known errors."], "members": [{"member": "GeH4", "note": "2p3/2 of surface Si bonded to H, 3 Co and 2 Si, and to Ge of the species; its sort is unchecked against measurements", "r²SCAN": 0.02, "RPBE": 0.0, "PBEsol": 0.0}, {"member": "H2Se", "note": "2p3/2 of surface Co bonded to 7 Si, and to Se of the species; its sort is unchecked against measurements", "r²SCAN": -0.2, "RPBE": -0.21, "PBEsol": -0.19}, {"member": "HBr", "note": "2p3/2 of surface Co bonded to 7 Si, and to Br of the species; its sort is unchecked against measurements", "r²SCAN": -0.33, "RPBE": -0.33, "PBEsol": -0.31}], "agreement": {"margin": 0.1, "all methods": {"on_each_member's_sign": {"agree": 2, "disagree": 0, "too_close_to_tell": 1}, "on_each_pair's_order": {"agree": 3, "disagree": 0}}, "RPBE against r²SCAN": {"on_each_member's_sign": {"agree": 2, "disagree": 0, "too_close_to_tell": 1}, "on_each_pair's_order": {"agree": 3, "disagree": 0}, "mean_difference": -0.01, "mean_absolute_difference_as_percent_of_the_mean_size": 5.5, "mean_absolute_difference_in_changes_between_members_as_percent_of_their_mean_size": 5.7}, "PBEsol against r²SCAN": {"on_each_member's_sign": {"agree": 2, "disagree": 0, "too_close_to_tell": 1}, "on_each_pair's_order": {"agree": 3, "disagree": 0}, "mean_difference": 0.00333, "mean_absolute_difference_as_percent_of_the_mean_size": 9.1, "mean_absolute_difference_in_changes_between_members_as_percent_of_their_mean_size": 11.4}}}]}